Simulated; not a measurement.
{"formula": "YAsSe", "space_group": "P4/nmm", "property": "Bader charges", "method": {"name": "r²SCAN, with Bader's analysis of the density", "program": "our DFT code", "known_error": "In our tests on over 100 crystals, our DFT code's and VASP's mean charges of an element differed by 0.01 e in the median, and by about 0.3 e at most, in perchlorates, where our DFT code's match a calculation with all the electrons."}, "notes": ["A Bader charge is not an oxidation state: in a salt it's usually smaller, and in an alloy it also counts how the atoms share the space.", "Our own script averages the atoms' charges, and gives any maximum of the density on a bond between two like atoms of a non-metal or metalloid to those atoms.", "Electrons between the atoms, as in an electride, count as an atom's unless the density has a maximum there."], "caution": "The crystal's structure or ground state is in some doubt; see the notes after the results.", "structure": {"origin_choice": 2, "cell": {"a": 3.901, "c": 8.783}, "sites": [["Y", "2c", 0.25, 0.25, 0.2783], ["As", "2a", 0.75, 0.25, 0], ["Se", "2c", 0.25, 0.25, 0.6252]], "relaxed_in": "r²SCAN", "starting_structure": "a calculated one from the Alexandria database"}, "values": {"mean_charges_e": {"Y": 1.88, "As": -0.59, "Se": -1.29}, "mean_basin_volumes_Å3": {"Y": 14.7, "As": 23.6, "Se": 28.6}}, "ground_state": {"method": "r²SCAN", "program": "our DFT code", "energy_above_hull_meV_per_atom": 22, "magnetic_order": "none"}, "notes_on_the_results": {"notes": ["The remaining notes are on the crystal's structure and ground state.", "The crystal lies 22 meV per atom above another structure of this formula, one from the Materials Project in space group Pnma."]}, "run_times": {"this_property": ["Our DFT code, r²SCAN single point with Bader charges (6 atoms, 648 k-points): 11 s on 4 vCPUs (AMD EPYC)."]}}